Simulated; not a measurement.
{"series": "Lone atoms going under TiSi(210)", "what_changes": "the guest", "about": "These values are gathered from the members' own records, and the series may have further members that aren't given here. A pair of members is compared in the methods that have both. The methods disagree on it if two put it in opposite orders, each by more than any stated margin, and it's otherwise too close to tell if one is within that margin. Signs are counted likewise. A percentage is null where the mean size is within the margin. Agreement between methods doesn't show that they're right.", "quantities": [{"quantity": "the shallow state's energy over that on the face, in eV", "methods_and_checks": ["Plane-wave PAW DFT in VASP 6.6.1, with its usual datasets at 450 eV. rev-vdW-DF2 made the structures, from the proposals of the learned potential PET-MAD. RPBE, BEEF-vdW and r²SCAN+rVV10 are single points on those, with all lengths scaled to each one's own lattice. The face is an ideal one, in a small cell with no other defect, and energies are electronic unless they say otherwise. The shallow zone is the first 2 to 3 Å under the face, and the deep one the next as many. The values are for one atom going under, while any others stay on the face. Our check against measurements, mostly quoted ones, had only lone atoms in pure metals, with no halogen and only two on a lattice site. It added the interstitials' zero-point energies. For the deepest H's energy against the enthalpy of solution in the bulk, in 14 cases (H), rev-vdW-DF2 was off by a mean 0.11 eV (24% of their mean size), and by 21% in the changes between them, which met our mark. The first figure is 42% in RPBE, 52% in BEEF-vdW and 23% in r²SCAN+rVV10. For the face's state against the deepest, beside the enthalpy of segregation, in 15 cases (C, S, Si and H), rev-vdW-DF2 was off by a mean 0.29 eV (23% of their mean size), and by 56% in the changes between them, which missed our mark. The first figure is 25% in RPBE, 25% in BEEF-vdW and 30% in r²SCAN+rVV10. Those on a lattice site were off by 0.70 eV (50%) and 0.75 eV (79%), against measurements that we had marked beforehand as weak. For the barriers against measured ones, most of which are of diffusion in the bulk and were set beside the inner hop's, in 15 cases (C, H, N and O), rev-vdW-DF2 was off by a mean 0.24 eV (18% of their mean size), and by 34% in the changes between them, which missed our mark. The first figure is 17% in RPBE, 19% in BEEF-vdW and 19% in r²SCAN+rVV10."], "members": [{"member": "H", "rev-vdW-DF2": 0.08, "RPBE": 0.13, "BEEF-vdW": 0.14, "r²SCAN+rVV10": 0.1}, {"member": "B", "note": "The shallow state may be a magnet, as its test with spin gave no usable energy. The shallow state has one of the film's atoms 1.4 Å off its site, so its energy includes that rearrangement.", "rev-vdW-DF2": -1.6, "RPBE": -1.47, "BEEF-vdW": -1.58, "r²SCAN+rVV10": -1.6}, {"member": "C", "note": "The shallow state has one of the film's atoms 1.2 Å off its site, so its energy includes that rearrangement.", "rev-vdW-DF2": -0.36, "RPBE": -0.17, "BEEF-vdW": -0.28, "r²SCAN+rVV10": -0.32}, {"member": "N", "note": "The top before the shallow state isn't on PET-MAD's lowest route, which gave none in DFT, so it may be too high. DFT found no saddle between the proposed route's minima.", "rev-vdW-DF2": 0.44, "RPBE": 0.71, "BEEF-vdW": 0.71, "r²SCAN+rVV10": 0.61}, {"member": "O", "note": "The shallow state has one of the film's atoms 1.2 Å off its site, so its energy includes that rearrangement.", "rev-vdW-DF2": 1.32, "RPBE": 1.6, "BEEF-vdW": 1.56, "r²SCAN+rVV10": 1.51}, {"member": "F", "note": "The shallow state has one of the film's atoms 1.3 Å off its site, so its energy includes that rearrangement.", "rev-vdW-DF2": 2.7, "RPBE": 3.08, "BEEF-vdW": 2.96, "r²SCAN+rVV10": 2.88}, {"member": "P", "note": "The shallow state isn't the lowest that was found. A structure with one of the film's atoms moved by over 1.5 Å lies 2.29 eV lower, in rev-vdW-DF2 on the structures' mesh, and such structures weren't sought for themselves. The deep state isn't the lowest that was found. A structure with one of the film's atoms moved by over 1.5 Å lies 2.65 eV lower, in rev-vdW-DF2 on the structures' mesh, and such structures weren't sought for themselves. The top before the shallow state may be too high, as another route couldn't be settled in DFT. Its proposed saddle didn't converge.", "rev-vdW-DF2": 2.7, "RPBE": 2.74, "BEEF-vdW": 2.81, "r²SCAN+rVV10": 2.9}, {"member": "S", "note": "The shallow state isn't the lowest that was found. A structure with one of the film's atoms moved by over 1.5 Å lies 1.35 eV lower, in rev-vdW-DF2 on the structures' mesh, and such structures weren't sought for themselves. The deep state isn't the lowest that was found. A structure with one of the film's atoms moved by over 1.5 Å lies 1.89 eV lower, in rev-vdW-DF2 on the structures' mesh, and such structures weren't sought for themselves.", "rev-vdW-DF2": 3.58, "RPBE": 3.74, "BEEF-vdW": 3.88, "r²SCAN+rVV10": 3.96}], "agreement": {"margin": 0.05, "all methods": {"on_each_member's_sign": {"agree": 8, "disagree": 0}, "on_each_pair's_order": {"agree": 27, "disagree": 0, "too_close_to_tell": 1}}, "RPBE against rev-vdW-DF2": {"on_each_member's_sign": {"agree": 8, "disagree": 0}, "on_each_pair's_order": {"agree": 27, "disagree": 0, "too_close_to_tell": 1}, "mean_difference": 0.188, "mean_absolute_difference_as_percent_of_the_mean_size": 11.7, "mean_absolute_difference_in_changes_between_members_as_percent_of_their_mean_size": 6.6}, "BEEF-vdW against rev-vdW-DF2": {"on_each_member's_sign": {"agree": 8, "disagree": 0}, "on_each_pair's_order": {"agree": 27, "disagree": 0, "too_close_to_tell": 1}, "mean_difference": 0.167, "mean_absolute_difference_as_percent_of_the_mean_size": 10.5, "mean_absolute_difference_in_changes_between_members_as_percent_of_their_mean_size": 6.1}, "r²SCAN+rVV10 against rev-vdW-DF2": {"on_each_member's_sign": {"agree": 8, "disagree": 0}, "on_each_pair's_order": {"agree": 27, "disagree": 0, "too_close_to_tell": 1}, "mean_difference": 0.147, "mean_absolute_difference_as_percent_of_the_mean_size": 9.2, "mean_absolute_difference_in_changes_between_members_as_percent_of_their_mean_size": 6.7}}}, {"quantity": "the deep state's energy over that on the face, in eV", "methods_and_checks": ["Plane-wave PAW DFT in VASP 6.6.1, with its usual datasets at 450 eV. rev-vdW-DF2 made the structures, from the proposals of the learned potential PET-MAD. RPBE, BEEF-vdW and r²SCAN+rVV10 are single points on those, with all lengths scaled to each one's own lattice. The face is an ideal one, in a small cell with no other defect, and energies are electronic unless they say otherwise. The shallow zone is the first 2 to 3 Å under the face, and the deep one the next as many. The values are for one atom going under, while any others stay on the face. Our check against measurements, mostly quoted ones, had only lone atoms in pure metals, with no halogen and only two on a lattice site. It added the interstitials' zero-point energies. For the deepest H's energy against the enthalpy of solution in the bulk, in 14 cases (H), rev-vdW-DF2 was off by a mean 0.11 eV (24% of their mean size), and by 21% in the changes between them, which met our mark. The first figure is 42% in RPBE, 52% in BEEF-vdW and 23% in r²SCAN+rVV10. For the face's state against the deepest, beside the enthalpy of segregation, in 15 cases (C, S, Si and H), rev-vdW-DF2 was off by a mean 0.29 eV (23% of their mean size), and by 56% in the changes between them, which missed our mark. The first figure is 25% in RPBE, 25% in BEEF-vdW and 30% in r²SCAN+rVV10. Those on a lattice site were off by 0.70 eV (50%) and 0.75 eV (79%), against measurements that we had marked beforehand as weak. For the barriers against measured ones, most of which are of diffusion in the bulk and were set beside the inner hop's, in 15 cases (C, H, N and O), rev-vdW-DF2 was off by a mean 0.24 eV (18% of their mean size), and by 34% in the changes between them, which missed our mark. The first figure is 17% in RPBE, 19% in BEEF-vdW and 19% in r²SCAN+rVV10."], "members": [{"member": "H", "rev-vdW-DF2": 0.33, "RPBE": 0.36, "BEEF-vdW": 0.37, "r²SCAN+rVV10": 0.35}, {"member": "B", "note": "The shallow state may be a magnet, as its test with spin gave no usable energy. The shallow state has one of the film's atoms 1.4 Å off its site, so its energy includes that rearrangement.", "rev-vdW-DF2": -0.57, "RPBE": -0.51, "BEEF-vdW": -0.57, "r²SCAN+rVV10": -0.55}, {"member": "C", "note": "The shallow state has one of the film's atoms 1.2 Å off its site, so its energy includes that rearrangement.", "rev-vdW-DF2": 0.09, "RPBE": 0.15, "BEEF-vdW": 0.13, "r²SCAN+rVV10": 0.06}, {"member": "N", "note": "The top before the shallow state isn't on PET-MAD's lowest route, which gave none in DFT, so it may be too high. DFT found no saddle between the proposed route's minima.", "rev-vdW-DF2": 1.12, "RPBE": 1.36, "BEEF-vdW": 1.36, "r²SCAN+rVV10": 1.31}, {"member": "O", "note": "The shallow state has one of the film's atoms 1.2 Å off its site, so its energy includes that rearrangement.", "rev-vdW-DF2": 2.16, "RPBE": 2.39, "BEEF-vdW": 2.4, "r²SCAN+rVV10": 2.39}, {"member": "F", "note": "The shallow state has one of the film's atoms 1.3 Å off its site, so its energy includes that rearrangement.", "rev-vdW-DF2": 3.23, "RPBE": 3.57, "BEEF-vdW": 3.46, "r²SCAN+rVV10": 3.33}, {"member": "P", "note": "The shallow state isn't the lowest that was found. A structure with one of the film's atoms moved by over 1.5 Å lies 2.29 eV lower, in rev-vdW-DF2 on the structures' mesh, and such structures weren't sought for themselves. The deep state isn't the lowest that was found. A structure with one of the film's atoms moved by over 1.5 Å lies 2.65 eV lower, in rev-vdW-DF2 on the structures' mesh, and such structures weren't sought for themselves. The top before the shallow state may be too high, as another route couldn't be settled in DFT. Its proposed saddle didn't converge.", "rev-vdW-DF2": 3.11, "RPBE": 3.13, "BEEF-vdW": 3.2, "r²SCAN+rVV10": 3.33}, {"member": "S", "note": "The shallow state isn't the lowest that was found. A structure with one of the film's atoms moved by over 1.5 Å lies 1.35 eV lower, in rev-vdW-DF2 on the structures' mesh, and such structures weren't sought for themselves. The deep state isn't the lowest that was found. A structure with one of the film's atoms moved by over 1.5 Å lies 1.89 eV lower, in rev-vdW-DF2 on the structures' mesh, and such structures weren't sought for themselves.", "rev-vdW-DF2": 4.1, "RPBE": 4.24, "BEEF-vdW": 4.36, "r²SCAN+rVV10": 4.47}], "agreement": {"margin": 0.05, "all methods": {"on_each_member's_sign": {"agree": 8, "disagree": 0}, "on_each_pair's_order": {"agree": 27, "disagree": 0, "too_close_to_tell": 1}}, "RPBE against rev-vdW-DF2": {"on_each_member's_sign": {"agree": 8, "disagree": 0}, "on_each_pair's_order": {"agree": 28, "disagree": 0}, "mean_difference": 0.14, "mean_absolute_difference_as_percent_of_the_mean_size": 7.6, "mean_absolute_difference_in_changes_between_members_as_percent_of_their_mean_size": 6.7}, "BEEF-vdW against rev-vdW-DF2": {"on_each_member's_sign": {"agree": 8, "disagree": 0}, "on_each_pair's_order": {"agree": 28, "disagree": 0}, "mean_difference": 0.143, "mean_absolute_difference_as_percent_of_the_mean_size": 7.7, "mean_absolute_difference_in_changes_between_members_as_percent_of_their_mean_size": 6.2}, "r²SCAN+rVV10 against rev-vdW-DF2": {"on_each_member's_sign": {"agree": 8, "disagree": 0}, "on_each_pair's_order": {"agree": 27, "disagree": 0, "too_close_to_tell": 1}, "mean_difference": 0.14, "mean_absolute_difference_as_percent_of_the_mean_size": 8.0, "mean_absolute_difference_in_changes_between_members_as_percent_of_their_mean_size": 7.9}}}, {"quantity": "the barrier from the face to the shallow state, in eV", "methods_and_checks": ["Plane-wave PAW DFT in VASP 6.6.1, with its usual datasets at 450 eV. rev-vdW-DF2 made the structures, from the proposals of the learned potential PET-MAD. RPBE, BEEF-vdW and r²SCAN+rVV10 are single points on those, with all lengths scaled to each one's own lattice. The face is an ideal one, in a small cell with no other defect, and energies are electronic unless they say otherwise. The shallow zone is the first 2 to 3 Å under the face, and the deep one the next as many. The values are for one atom going under, while any others stay on the face. Our check against measurements, mostly quoted ones, had only lone atoms in pure metals, with no halogen and only two on a lattice site. It added the interstitials' zero-point energies. For the deepest H's energy against the enthalpy of solution in the bulk, in 14 cases (H), rev-vdW-DF2 was off by a mean 0.11 eV (24% of their mean size), and by 21% in the changes between them, which met our mark. The first figure is 42% in RPBE, 52% in BEEF-vdW and 23% in r²SCAN+rVV10. For the face's state against the deepest, beside the enthalpy of segregation, in 15 cases (C, S, Si and H), rev-vdW-DF2 was off by a mean 0.29 eV (23% of their mean size), and by 56% in the changes between them, which missed our mark. The first figure is 25% in RPBE, 25% in BEEF-vdW and 30% in r²SCAN+rVV10. Those on a lattice site were off by 0.70 eV (50%) and 0.75 eV (79%), against measurements that we had marked beforehand as weak. For the barriers against measured ones, most of which are of diffusion in the bulk and were set beside the inner hop's, in 15 cases (C, H, N and O), rev-vdW-DF2 was off by a mean 0.24 eV (18% of their mean size), and by 34% in the changes between them, which missed our mark. The first figure is 17% in RPBE, 19% in BEEF-vdW and 19% in r²SCAN+rVV10."], "members": [{"member": "H", "rev-vdW-DF2": 0.49, "RPBE": 0.51, "BEEF-vdW": 0.53, "r²SCAN+rVV10": 0.54}, {"member": "C", "note": "The shallow state has one of the film's atoms 1.2 Å off its site, so its energy includes that rearrangement.", "rev-vdW-DF2": 0.6, "RPBE": 0.54, "BEEF-vdW": 0.58, "r²SCAN+rVV10": 0.56}, {"member": "N", "note": "The top before the shallow state isn't on PET-MAD's lowest route, which gave none in DFT, so it may be too high. DFT found no saddle between the proposed route's minima.", "rev-vdW-DF2": 1.12, "RPBE": 1.39, "BEEF-vdW": 1.4, "r²SCAN+rVV10": 1.39}, {"member": "O", "note": "The shallow state has one of the film's atoms 1.2 Å off its site, so its energy includes that rearrangement.", "rev-vdW-DF2": 1.98, "RPBE": 2.07, "BEEF-vdW": 2.1, "r²SCAN+rVV10": 2.13}, {"member": "F", "note": "The shallow state has one of the film's atoms 1.3 Å off its site, so its energy includes that rearrangement.", "rev-vdW-DF2": 3.11, "RPBE": 3.45, "BEEF-vdW": 3.34, "r²SCAN+rVV10": 3.27}, {"member": "P", "note": "The shallow state isn't the lowest that was found. A structure with one of the film's atoms moved by over 1.5 Å lies 2.29 eV lower, in rev-vdW-DF2 on the structures' mesh, and such structures weren't sought for themselves. The deep state isn't the lowest that was found. A structure with one of the film's atoms moved by over 1.5 Å lies 2.65 eV lower, in rev-vdW-DF2 on the structures' mesh, and such structures weren't sought for themselves. The top before the shallow state may be too high, as another route couldn't be settled in DFT. Its proposed saddle didn't converge.", "rev-vdW-DF2": 2.86, "RPBE": 2.9, "BEEF-vdW": 2.98, "r²SCAN+rVV10": 3.11}, {"member": "S", "note": "The shallow state isn't the lowest that was found. A structure with one of the film's atoms moved by over 1.5 Å lies 1.35 eV lower, in rev-vdW-DF2 on the structures' mesh, and such structures weren't sought for themselves. The deep state isn't the lowest that was found. A structure with one of the film's atoms moved by over 1.5 Å lies 1.89 eV lower, in rev-vdW-DF2 on the structures' mesh, and such structures weren't sought for themselves.", "rev-vdW-DF2": 3.78, "RPBE": 3.97, "BEEF-vdW": 4.08, "r²SCAN+rVV10": 4.21}], "agreement": {"margin": 0.05, "all methods": {"on_each_member's_sign": {"agree": 7, "disagree": 0}, "on_each_pair's_order": {"agree": 20, "disagree": 0, "too_close_to_tell": 1}}, "RPBE against rev-vdW-DF2": {"on_each_member's_sign": {"agree": 7, "disagree": 0}, "on_each_pair's_order": {"agree": 20, "disagree": 0, "too_close_to_tell": 1}, "mean_difference": 0.127, "mean_absolute_difference_as_percent_of_the_mean_size": 7.2, "mean_absolute_difference_in_changes_between_members_as_percent_of_their_mean_size": 11.1}, "BEEF-vdW against rev-vdW-DF2": {"on_each_member's_sign": {"agree": 7, "disagree": 0}, "on_each_pair's_order": {"agree": 20, "disagree": 0, "too_close_to_tell": 1}, "mean_difference": 0.153, "mean_absolute_difference_as_percent_of_the_mean_size": 8.0, "mean_absolute_difference_in_changes_between_members_as_percent_of_their_mean_size": 9.3}, "r²SCAN+rVV10 against rev-vdW-DF2": {"on_each_member's_sign": {"agree": 7, "disagree": 0}, "on_each_pair's_order": {"agree": 20, "disagree": 0, "too_close_to_tell": 1}, "mean_difference": 0.181, "mean_absolute_difference_as_percent_of_the_mean_size": 9.7, "mean_absolute_difference_in_changes_between_members_as_percent_of_their_mean_size": 11.7}}}, {"quantity": "the barrier from the shallow state to the deep state, in eV", "methods_and_checks": ["Plane-wave PAW DFT in VASP 6.6.1, with its usual datasets at 450 eV. rev-vdW-DF2 made the structures, from the proposals of the learned potential PET-MAD. RPBE, BEEF-vdW and r²SCAN+rVV10 are single points on those, with all lengths scaled to each one's own lattice. The face is an ideal one, in a small cell with no other defect, and energies are electronic unless they say otherwise. The shallow zone is the first 2 to 3 Å under the face, and the deep one the next as many. The values are for one atom going under, while any others stay on the face. Our check against measurements, mostly quoted ones, had only lone atoms in pure metals, with no halogen and only two on a lattice site. It added the interstitials' zero-point energies. For the deepest H's energy against the enthalpy of solution in the bulk, in 14 cases (H), rev-vdW-DF2 was off by a mean 0.11 eV (24% of their mean size), and by 21% in the changes between them, which met our mark. The first figure is 42% in RPBE, 52% in BEEF-vdW and 23% in r²SCAN+rVV10. For the face's state against the deepest, beside the enthalpy of segregation, in 15 cases (C, S, Si and H), rev-vdW-DF2 was off by a mean 0.29 eV (23% of their mean size), and by 56% in the changes between them, which missed our mark. The first figure is 25% in RPBE, 25% in BEEF-vdW and 30% in r²SCAN+rVV10. Those on a lattice site were off by 0.70 eV (50%) and 0.75 eV (79%), against measurements that we had marked beforehand as weak. For the barriers against measured ones, most of which are of diffusion in the bulk and were set beside the inner hop's, in 15 cases (C, H, N and O), rev-vdW-DF2 was off by a mean 0.24 eV (18% of their mean size), and by 34% in the changes between them, which missed our mark. The first figure is 17% in RPBE, 19% in BEEF-vdW and 19% in r²SCAN+rVV10."], "members": [{"member": "H", "rev-vdW-DF2": 0.9, "RPBE": 0.85, "BEEF-vdW": 0.88, "r²SCAN+rVV10": 0.92}, {"member": "B", "note": "The shallow state may be a magnet, as its test with spin gave no usable energy. The shallow state has one of the film's atoms 1.4 Å off its site, so its energy includes that rearrangement.", "rev-vdW-DF2": 2.87, "RPBE": 2.75, "BEEF-vdW": 2.87, "r²SCAN+rVV10": 2.94}, {"member": "C", "note": "The shallow state has one of the film's atoms 1.2 Å off its site, so its energy includes that rearrangement.", "rev-vdW-DF2": 1.89, "RPBE": 1.69, "BEEF-vdW": 1.82, "r²SCAN+rVV10": 1.86}, {"member": "N", "note": "The top before the shallow state isn't on PET-MAD's lowest route, which gave none in DFT, so it may be too high. DFT found no saddle between the proposed route's minima.", "rev-vdW-DF2": 1.49, "RPBE": 1.36, "BEEF-vdW": 1.43, "r²SCAN+rVV10": 1.49}, {"member": "O", "note": "The shallow state has one of the film's atoms 1.2 Å off its site, so its energy includes that rearrangement.", "rev-vdW-DF2": 1.23, "RPBE": 1.09, "BEEF-vdW": 1.18, "r²SCAN+rVV10": 1.19}, {"member": "F", "note": "The shallow state has one of the film's atoms 1.3 Å off its site, so its energy includes that rearrangement.", "rev-vdW-DF2": 1.12, "RPBE": 1.06, "BEEF-vdW": 1.12, "r²SCAN+rVV10": 1.15}], "agreement": {"margin": 0.05, "all methods": {"on_each_member's_sign": {"agree": 6, "disagree": 0}, "on_each_pair's_order": {"agree": 14, "disagree": 0, "too_close_to_tell": 1}}, "RPBE against rev-vdW-DF2": {"on_each_member's_sign": {"agree": 6, "disagree": 0}, "on_each_pair's_order": {"agree": 14, "disagree": 0, "too_close_to_tell": 1}, "mean_difference": -0.117, "mean_absolute_difference_as_percent_of_the_mean_size": 7.4, "mean_absolute_difference_in_changes_between_members_as_percent_of_their_mean_size": 8.1}, "BEEF-vdW against rev-vdW-DF2": {"on_each_member's_sign": {"agree": 6, "disagree": 0}, "on_each_pair's_order": {"agree": 15, "disagree": 0}, "mean_difference": -0.0333, "mean_absolute_difference_as_percent_of_the_mean_size": 2.1, "mean_absolute_difference_in_changes_between_members_as_percent_of_their_mean_size": 4.5}, "r²SCAN+rVV10 against rev-vdW-DF2": {"on_each_member's_sign": {"agree": 6, "disagree": 0}, "on_each_pair's_order": {"agree": 14, "disagree": 0, "too_close_to_tell": 1}, "mean_difference": 0.00833, "mean_absolute_difference_as_percent_of_the_mean_size": 2.0, "mean_absolute_difference_in_changes_between_members_as_percent_of_their_mean_size": 6.0}}}]}